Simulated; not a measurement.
{"formula": "(O2)ZrF5", "space_group": "Cmmm", "property": "band gap and magnetic moments under pressure", "method": {"name": "r²SCAN+rVV10, from cells of slightly less and more volume with the shape and atoms relaxed, at 0 K", "program": "dft", "known_error": "In our tests of r²SCAN on nine mostly stiff crystals without moments, the gap's dE/d ln V was on average 1.0 eV from the measured one and its dE/dP 7 meV per GPa, though a soft crystal's error per GPa can be many times that, and those tests say nothing of a magnet's slopes."}, "notes": ["Its molecules, chains or layers are only weakly bound to one another, so the modulus, and any slope per GPa, is rough.", "The remaining notes are on the crystal's structure and ground state.", "Where the moments lie on non-metals, the gap in r²SCAN+rVV10 can be far narrower than a hybrid functional's.", "r²SCAN+rVV10 can choose the wrong magnetic order, or give one to a crystal that really has none."], "caution": "Some of these results are doubtful; see the notes after them.", "values": {"gap_slope_with_pressure_meV_per_GPa": 108, "gap_slope_with_log_volume_eV": -4.63, "least_direct_gap_slope_with_log_volume_eV": -4.51, "log_moment_slope_with_log_volume": 2.06, "hydrostatic_bulk_modulus_GPa": 42.7}, "structure": {"cell": {"a": 6.711, "b": 9.348, "c": 7.079}, "sites": [["Zr", "4i", 0, 0.3074, 0], ["O", "4j", 0, 0.4388, 0.5], ["O", "4k", 0, 0, 0.419], ["F", "4l", 0, 0.5, 0.164], ["F", "8n", 0, 0.2462, 0.2788], ["F", "8p", 0.1981, 0.1312, 0]], "relaxed_in": "r²SCAN+rVV10", "starting_structure": "a calculated one from the Alexandria database"}, "ground_state": {"method": "r²SCAN+rVV10", "program": "dft", "energy_above_hull_meV_per_atom": 67, "band_gap_eV": 0.13, "magnetic_order": "ferromagnetic", "kind_of_order_is_decided_in_this_method": false}, "notes_on_the_results": {"notes": ["With 1% less and more volume (steps of 0.01 in ln V), and the shape and atoms relaxed, in the same magnetic order, the pressure changes by +0.45 and −0.41 GPa, which is a bulk modulus of 42.7 GPa. Each 1% of volume changes a by 0.22%, b by 0.28% and c by 0.51%.", "The r²SCAN+rVV10 gap changes by +48 meV when squeezed and by −44 meV when stretched, so dE/d ln V is −4.63 eV and dE/dP is 108.5 meV per GPa.", "The least direct gap changes by +47 meV when squeezed and by −43 meV when stretched, so its dE/d ln V is −4.51 eV and its dE/dP is 105.6 meV per GPa.", "The integral of the spin density's size, which is 0.18 μB per atom, changes by −1.99% when squeezed and by +2.13% when stretched, so d ln m/d ln V is 2.06. The net moment doesn't change.", "A small strain leads to a lower energy, so the structure may be unstable, and these results are for it with its symmetry kept.", "The remaining notes are on the crystal's structure and ground state.", "The magnetic order is undecided, since the lowest states are too close to rank with confidence.", "The gap depends on the order: in r²SCAN+rVV10 and on the same k-points, another state, with opposed spins and no net moment, has a gap that is 0.08 eV wider."]}, "run_times": {"this_property": ["r²SCAN+rVV10 relaxation in a fixed cell, 8 runs (16 atoms, 192 k-points, spin-polarised): from 11 s (2 steps) to 24 s (5 steps) on 16 vCPUs (AMD EPYC), summing to 2.3 min.", "r²SCAN+rVV10 single point with band energies, 2 runs (16 atoms, 192 k-points, spin-polarised): 18 s (bands at 112 k-points) and 20 s (bands at 188 k-points) on 16 vCPUs (AMD EPYC).", "Together these used 47 vCPU-minutes."]}}